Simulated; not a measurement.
{"step": "Ru(dmbd)(CO)3* → Ru(CH3C(CH2)C(CH2)CH2)(CO)3* + H*", "covered_by": "C2H5*, 7 in the cell, or 4.3 a nm²", "abbreviations": {"dmbd": "2,3-dimethylbutadiene, C6H10"}, "face": "RuAl(100)", "about": "Part of a network of reactions for the thermal atomic layer deposition of RuAl on itself. The slab was cut from the crystal at rev-vdW-DF2's lattice (a = 2.993 Å), and is 8.8 Å thick, with its lowest 57% of atoms held and Al outermost. In rev-vdW-DF2 it had the lowest surface energy of 8 endings of 5 low-index faces that aren't polar, each in its smallest cell, at chemical potentials midway between those of the film's equilibria with its two neighbouring solids. In rev-vdW-DF2's tests of this slab with Cl, CO and an adatom, a finer k-mesh than the energies' moved an energy of adsorption by up to 0.02 eV (0.9%), a wider cell (where the site was the same) by 0.02 eV (0.9%), and more held layers by 0.02 eV (1.2%), where the percentages are of those energies' mean size.", "method": "Plane-wave PAW DFT in our DFT code. rev-vdW-DF2 made the structures and vibrations, from starts that learned potentials proposed, and r²SCAN+rVV10, optB88-vdW and RPBE are single points on those structures. optB88-vdW is close kin to rev-vdW-DF2, so their agreement shows little. RPBE has no dispersion, so it binds large fragments too weakly, to the slab and to each other. A star marks what is adsorbed. Energies are electronic, with no zero-point energy unless they say so. PET-MAD ran with D3 dispersion. The slab is Al72Ru54, with its lowest 72 atoms held, in a cell of 1.61 nm² by 30 Å, with a dipole correction. Its k-mesh is 2×2 shifted for structures and 3×3 for energies, which are extrapolated from a Gaussian smearing of 0.2 eV. Each energy had a search for lower electronic states. rev-vdW-DF2's also tested for a magnet, and the other methods have spin only where it found one. In a bond or a structure the slab's atoms are marked (s) and the layer's (l), and z is from the slab's highest atom under the layer alone. Atoms count as bonded within 1.22 times the sum of their covalent radii plus 0.1 Å, and hollows of different stacking aren't told apart. Wavenumbers are with the slab held still, so by the reduced mass the stretch of a bond to one of its atoms is too low, by up to about half where that atom is much the lighter. The layer is held still too, so the stretch of a heavy atom's bond to one of its light atoms can be several times too low. The layer's copies are spectators, and whatever the equation names is added to them. Every structure has that same count, which stay whole on the slab but are arranged anew, and its energy is taken against the layer alone, as its own search arranged it, which needn't be the lowest way. What is added can squeeze the spectators into the rest of a small cell, which can cost more than on a wide face at this coverage. Only a metal atom that is added, bare or in a complex, may bond to spectators, and not if one of its ligands is their like. Any other bond to one counts as another species, and so as another step. Whether such a layer would form, or last at a process's temperature, isn't tested here. Each reactant and product is at its lowest found, in a cell of its own with the whole layer. But Ru(dmbd)(CO)3* was sought by landing the free molecule, so a lower form may lie behind a barrier. A path may pass through such a form, and the values still count from the given one.", "the_layer_alone_in_rev-vdW-DF2": {"copies_by_their_bonds": {"C to 1 Al": 7}}, "search": "The learned potential PET-MAD began 18 scans and 40 guesses with the bonds half made, tried tops in 160 further arrangements of the spectators, and refined the lowest. DFT tried 2 of its lowest paths, and a lower one may exist. Moves between sites, of the spectators too, are taken to be faster than the step.", "known_errors": ["Against 15 barriers of small molecules on Ru, Rh, Ir and NiAl, derived from measurements (three are those of functionals that match molecular beams, one of them RPBE), the mean absolute error was 0.41 eV (46% of the mean size) in rev-vdW-DF2, 0.50 (55%) in r²SCAN+rVV10, 0.35 (39%) in optB88-vdW and 0.16 (18%) in RPBE. On average rev-vdW-DF2 put the 7 from the gas 0.56 eV (77%) too low, the 5 splittings on the surface 0.29 eV (31%) too low and the 3 recombinations 0.28 eV (22%) too high. In rev-vdW-DF2, 29 differences between them of over 0.2 eV (0.87 on average) were 58% off, and 86% had the right sign. So rev-vdW-DF2 missed our pass mark (0.2 eV and 25%, with differences under 50% off and 85% right in sign). RPBE met it. Trends between faces are barely tested. No measured case had a halogen, a precursor or a large ligand, or was on Mo or a silicide.", "In all 26 whole reactions that were checked against tabulated enthalpies (of metal halides, carbonyls and RuO₄), all four methods put the way from the gaseous precursor to the film too far uphill, by a mean 1.6 to 1.9 eV a molecule (47% to 57% of the mean size). Their spread doesn't show this error, and how it's shared among the steps is unknown.", "That check is of clean faces. Among spectators only two values were checked, water's binding among O on Ru and CO's barrier to burning among O on Rh (with 0.44 of a layer, against the measured 0.5), and the mean absolute error was 0.18 eV (20% of the mean size) in rev-vdW-DF2, 0.33 (37%) in r²SCAN+rVV10, 0.18 (21%) in optB88-vdW and 0.27 (30%) in RPBE. These are too few for a pass.", "A lower arrangement may exist. A fragment that is no step's reactant has seldom had such a start.", "Of 161 random states and tops on covered faces, a search twice as long from another seed found one lower by over 0.1 eV for 29 (18%), by 1.12 eV at most, and only a higher one for 25. It found one for 1 of the 2 that had none.", "In 14 random cases with no spin in the narrower cells, VASP's r²SCAN+rVV10 gave the saddles' heights over their two ends within 0.008 eV of this program's on average (1.0% of their mean size), and 0.04 eV at worst."], "outcome": "The top is a saddle that was converged on DFT's forces, with a negative curvature along its mode. DFT relaxations from its two sides gave the structures before and after it. Those could stop at 0.05 eV/Å, so either may be a shelf and no true minimum.", "top_above_the_reactants_eV": {"covered": {"rev-vdW-DF2": 1.81, "r²SCAN+rVV10": 1.89, "optB88-vdW": 1.71, "RPBE": 3.78, "range": "2.07 eV, 90% of their mean size (0.18 eV without RPBE)"}, "clean": {"rev-vdW-DF2": 0.89, "r²SCAN+rVV10": 0.91, "optB88-vdW": 0.95, "RPBE": 1.11}}, "top_above_the_free_molecule_eV": {"covered": {"rev-vdW-DF2": 1.25, "r²SCAN+rVV10": 1.23, "optB88-vdW": 0.9, "RPBE": 4.18, "range": "3.28 eV, 174% of their mean size (0.35 eV without RPBE)", "signs": "agree"}, "clean": {"rev-vdW-DF2": -0.51, "r²SCAN+rVV10": -0.47, "optB88-vdW": -0.64, "RPBE": 1.25}}, "rise_of_the_top_from_the_clean_face_eV": {"rev-vdW-DF2": 1.76, "r²SCAN+rVV10": 1.71, "optB88-vdW": 1.54, "RPBE": 2.93, "range": "1.39 eV, 70% of their mean size (0.22 eV without RPBE)", "signs": "agree"}, "rates": {"about": "By transition-state theory, at kT/h over the highest in free energy of the top and the two sides, with no tunnelling, diffusion or count of equivalent paths. Where two fragments meet, a constant is per site, and is to be multiplied by both coverages. The adsorbate's atoms vibrate harmonically on a rigid slab, with imaginary modes and those under 50 cm⁻¹ raised to that, which understates the entropy of what is loosely bound. They leave out the layer's own vibrations and the entropy of its arrangements. The products apart have no energy here, so no rise to them is counted.", "°C": [200, 300, 400], "forward": {"rev-vdW-DF2_zero_point_change_to_the_top_eV": -0.22, "rev-vdW-DF2_prefactor_over_the_top_at_300_°C_per_s": "2.9e+10", "log10_rate_constant_per_s": {"rev-vdW-DF2": [-6.5, -3.6, -1.5], "r²SCAN+rVV10": [-7.3, -4.2, -2.0], "optB88-vdW": [-5.4, -2.6, -0.7], "RPBE": [-27.5, -20.9, -16.2], "range": [22.1, 18.3, 15.5], "range_without_RPBE": [1.9, 1.6, 1.3]}}, "from_the_gas": {"about": "Of an ideal gas that is trapped at every collision, and then either leaves or takes this step, on 15 sites a nm². It assumes a free way to where the path begins, which may be a ready hole in the layer, so the real chance may be orders of magnitude lower.", "collisions_per_site_and_s_at_10_Pa": [4900.0, 4500.0, 4100.0], "log10_chance_per_collision_if_the_way_in_is_free": {"rev-vdW-DF2": [-19.2, -17.1, -15.6], "r²SCAN+rVV10": [-19.1, -17.0, -15.4], "optB88-vdW": [-15.5, -14.0, -12.9], "RPBE": [-50.5, -42.9, -37.5], "range": [35.0, 28.9, 24.6], "range_without_RPBE": [3.7, 3.1, 2.7]}}}, "in_rev-vdW-DF2": {"apart": {"Ru(dmbd)(CO)3*": "no bond to the slab"}, "along_the_path": {"before": {"eV_against_the_top_on_the_structures_mesh": -1.0, "parting_C6–H9_Å": 1.1, "bonded": "Ru to 1 Al; O to 1 Al (×2)"}, "top": {"eV_against_the_top_on_the_structures_mesh": 0.0, "parting_C6–H9_Å": 1.66, "bonded": "Ru to 1 Al; H to 1 Al; O to 1 Al (×2)"}, "after": {"eV_against_the_top_on_the_structures_mesh": -0.6, "parting_C6–H9_Å": 3.05, "bonded": "Ru to 1 Al; H to 1 Al; O to 1 Al (×2)"}}, "at_the_top": {"bonds_to_the_slab_Å": {"Ru1–Al(s)": [2.95], "H9–Al(s)": [1.77], "O19–Al(s)": [1.98], "O23–Al(s)": [1.99]}, "own_bonds_Å": {"Ru1–C2": 2.2, "C2–C5": 1.5, "C5–C6": 1.39, "C5–C10": 1.41, "Ru1–C11": 2.28, "C10–C11": 1.44, "C10–C14": 1.5, "Ru1–C18": 1.86, "C18–O19": 1.2, "Ru1–C20": 1.94, "C20–O21": 1.15, "Ru1–C22": 1.86, "C22–O23": 1.21}, "bader_charge_e": -1.53, "bader_charges_e": {"Ru1": 0.66, "C2": -0.17, "C5": 0.01, "C6": -0.04, "C10": -0.01, "C11": -0.15, "C14": 0.02, "C18": 0.67, "O19": -1.31, "C20": 0.94, "O21": -1.11, "C22": 0.65, "O23": -1.32}, "work_function_eV": {"the_layer_alone": 4.21, "with_it": 4.12}, "wavenumbers_cm-1": "749i 53 71 80 84 91 100 105 118 131 143 162 186 228 249 257 306 331 336 382 398 415 421 443 456 484 501 510 532 549 561 594 611 640 681 717 736 815 896 916 958 977 988 996 1021 1045 1150 1166 1276 1337 1353 1363 1408 1436 1442 1450 1533 1656 1732 1989 2802 2938 2965 2994 3016 3023 3047 3092 3130", "to_the_nearest_spectators_Å": ["H4–H(l) 1.94", "H8–H(l) 1.94", "C20–H(l) 2.54"], "structure_Å": "Ru1 0.00 0.00 2.86; C2 1.39 -1.71 2.95; H3 1.73 -2.14 1.99; H4 2.29 -1.40 3.51; C5 0.51 -2.69 3.68; C6 0.36 -4.00 3.24; H7 -0.41 -4.63 3.68; H8 1.24 -4.53 2.87; H9 -0.15 -3.99 1.67; C10 -0.34 -2.04 4.60; C11 0.05 -0.72 5.02; H12 -0.61 -0.22 5.73; H13 1.11 -0.54 5.20; C14 -1.61 -2.65 5.13; H15 -2.33 -1.86 5.37; H16 -1.40 -3.20 6.06; H17 -2.07 -3.35 4.42; C18 -1.29 -1.14 2.16; O19 -2.10 -1.90 1.72; C20 -1.19 1.36 3.55; O21 -1.85 2.06 4.19; C22 1.30 1.22 2.34; O23 2.00 2.03 1.79; Al(s) -0.11 0.11 -0.09; Al(s) -0.12 -4.11 -0.10; Al(s) -2.24 -2.03 -0.25; Al(s) 2.03 2.23 -0.19; H(l) 3.48 -0.34 2.40; H(l) 3.09 -4.29 2.36; H(l) -3.21 0.72 2.14"}}, "notes": ["Ru(dmbd)(CO)3* is bound differently on the clean face (Ru to 1 Al; C to 1 Al; O to 1 Al (×2)), so the two faces' values are of unlike states.", "The two faces' tops are bound in unlike ways, so their difference includes a change of path.", "In RPBE the reactant lies above the free molecule at this structure, so barriers and rates from that state mean little there."], "run_times": ["a search for a fragment's layers with the learned potential PET-MAD (252 atoms): 12,454 s on 16 vCPUs (Intel Xeon).", "anneals by molecular dynamics, and relaxations with a learned potential, and not DFT (175 atoms): 81 s on one shared H100.", "relaxations with a learned potential, and not DFT (175 atoms): 2 s on one shared H100.", "rev-vdW-DF2 relaxation of a slab in our DFT code, 4 runs (175 atoms): 168 to 831 s each on 16 vCPUs (AMD EPYC, Intel Xeon).", "rev-vdW-DF2 single point on a slab in our DFT code, with a search for lower electronic states, 4 runs (175 to 198 atoms): 78 to 1,079 s each on 16 vCPUs (AMD EPYC, Intel Xeon).", "a search for a fragment's poses with the learned potential PET-MAD (149 atoms): 1,416 s on 16 vCPUs (AMD EPYC).", "a search for a step's saddles with the learned potential PET-MAD, 2 runs (149 to 198 atoms): 4,146 to 5,441 s each on 16 vCPUs (AMD EPYC, Intel Xeon).", "a search for a fragment's poses among spectators with the learned potential PET-MAD (198 atoms): 1,822 s on 16 vCPUs (Intel Xeon).", "rev-vdW-DF2 search for a saddle and its ends in our DFT code, with the learned potential PET-MAD choosing the steps (198 atoms): 5,000 s on 16 vCPUs (Intel Xeon).", "r²SCAN+rVV10 single point on a slab in our DFT code, with a search for lower electronic states, 2 runs (175 to 198 atoms): 404 to 1,049 s each on 16 vCPUs (Intel Xeon).", "optB88-vdW single point on a slab in our DFT code, with a search for lower electronic states, 2 runs (175 to 198 atoms): 159 to 166 s each on 16 vCPUs (AMD EPYC, Intel Xeon).", "RPBE single point on a slab in our DFT code, with a search for lower electronic states, 2 runs (175 to 198 atoms): 93 to 200 s each on 16 vCPUs (AMD EPYC, Intel Xeon).", "rev-vdW-DF2 force constants of an adsorbate by finite differences in our DFT code, 4 runs (198 atoms): 1,175 to 2,176 s each on 16 vCPUs (AMD EPYC, Intel Xeon)."]}